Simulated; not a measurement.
{"formula": "BaF2", "space_group": "Pnma", "property": "elastic stiffness", "method": {"name": "r²SCAN, from the stresses under strains of about 1% with the atoms relaxed, at 0 K", "program": "dft", "known_error": "In our tests of r²SCAN on semiconductors and insulators without moments, the bulk modulus was typically 6% from the measured one (167 crystals), and the shear modulus 4%, mostly too high (57)."}, "notes": ["The constants are the independent ones, in Voigt's notation, with x along a and y in the plane of a and b.", "The first three moduli are a polycrystal's, as Hill's means of Reuss's and Voigt's bounds, and they give the sound speeds and the Debye temperature. The hydrostatic bulk modulus is a single crystal's, in the limit of zero pressure. The minimum conductivity is Cahill's estimate of what vibrations alone would carry in the same solid fully disordered, at high temperature, and isn't the crystal's.", "An elastically stable crystal can still have unstable vibrations.", "The remaining notes are on the crystal's structure and ground state.", "A real form can lie above another if it is made at high pressure or temperature. DFT can also misrank two forms, as r²SCAN puts rutile above anatase, and hcp Co above bcc.", "The gap of a halide in r²SCAN is typically 25 to 35% too narrow, by our tests."], "values": {"bulk_modulus_GPa": 60.6, "shear_modulus_GPa": 20.8, "young_modulus_GPa": 56.1, "poisson_ratio": 0.35, "elastically_stable": true, "elastic_constants_GPa": {"C11": 86.4, "C12": 38.6, "C13": 44.8, "C22": 91.2, "C23": 48.4, "C33": 110, "C44": 9.5, "C55": 26.7, "C66": 24.4}, "density_g_per_cm3": 5.43, "hydrostatic_bulk_modulus_GPa": 60.0, "bulk_modulus_bounds_GPa": [60.0, 61.3], "shear_modulus_bounds_GPa": [19.1, 22.5], "universal_anisotropy_index": 0.91, "bulk_over_shear_modulus": 2.91, "young_moduli_along_x_y_z_GPa": [63.1, 64.7, 76.3], "linear_compressibilities_along_x_y_z_per_TPa": [7.01, 6.13, 3.53], "longitudinal_sound_speed_km_per_s": 4.04, "transverse_sound_speed_km_per_s": 1.96, "mean_sound_speed_km_per_s": 2.2, "debye_temperature_K": 251, "minimum_lattice_thermal_conductivity_W_per_m_K": 0.65}, "measured": ["Measured on BaF2 (fluorite, Fm-3m): Debye temperature 280.8 K (single crystal, 298 K, from elastic constants, from Hill average velocities, ultrasonic pulse).", "Measured on BaF2 (cubic, Fm-3m): Debye temperature 282 K.", "Measured on BaF2 (CaF2 type, Fm-3m): Debye temperature 294 K (298 K, diffraction, X-ray Debye-Waller factors).", "Measured on BaF2 (cubic, Fm-3m): Poisson's ratio 0.31 (polycrystal, 293 K).", "Measured on BaF2 (phase not stated): Poisson's ratio 0.31 (195 K, Hill average of single-crystal elastic constants).", "Measured on BaF2 (cubic, Fm-3m): Poisson's ratio 0.31 (293 K, polycrystal average from single-crystal data).", "Measured on BaF2 (Fm-3m): Young's modulus 65.6 GPa (295 K, Hill average of single-crystal elastic constants).", "Measured on BaF2 (cubic, Fm-3m): Young's modulus 65 GPa (polycrystal, 293 K).", "Measured: bulk modulus 51 GPa (powder, X-ray diffraction in helium).", "Measured: density 5.409 g/cm³ (orthorhombic).", "Measured on BaF2 (fluorite, Fm-3m): longitudinal speed of sound 4.342 km/s (298 K, Hill average, pulse superposition).", "Measured on BaF2 (fluorite, Fm-3m): shear modulus 25.1 GPa.", "Measured on BaF2 (Fm-3m): shear modulus 25 GPa.", "Measured on BaF2 (cubic, Fm-3m): shear modulus 25 GPa (293 K, polycrystal average from single-crystal data).", "Measured on BaF2 (fluorite, Fm-3m): transverse speed of sound 2.284 km/s (298 K, Hill average, pulse superposition).", "Measured on BaF2 (fluorite, Fm-3m): transverse speed of sound 2.28 km/s (polycrystal)."], "structure": {"cell": {"a": 6.692, "b": 4.042, "c": 7.929}, "sites": [["Ba", "4c", 0.2492, 0.25, 0.1161], ["F", "4c", 0.3578, 0.25, 0.4308], ["F", "4c", 0.4699, 0.25, 0.8305]], "relaxed_in": "r²SCAN", "starting_structure": "a calculated one from the Materials Project"}, "ground_state": {"method": "r²SCAN", "program": "dft", "energy_above_hull_meV_per_atom": 20, "magnetic_order": "none"}, "notes_on_the_results": {"notes": ["The remaining notes are on the crystal's structure and ground state.", "The crystal lies 20 meV per atom above another structure of this formula, a measured one (COD 9009004) in space group Fm-3m."]}, "run_times": {"this_property": ["r²SCAN relaxation in a fixed cell for the elastic constants, 7 runs (12 atoms, 90 k-points): from 5 s (1 step) to 11 s (4 steps) on 16 vCPUs (AMD EPYC), summing to 60 s."]}}